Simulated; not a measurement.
{"material": "amorphous Si₃₅Ge₂₉Se₃₆", "nominal_atomic_percent": {"Ge": 29.0, "Se": 36.0, "Si": 35.0}, "how_its_cells_were_made": "A learned potential (a NEP) cooled 6 melts of about 100 atoms (starting temperature 1200 K) at 0.7 K/ps, under 0.3 GPa, and another, PET-MAD, annealed them. VASP, in r²SCAN+rVV10 without spin, then relaxed each glass's atoms and volume at 0 K. The melts were cooled under a load, which was chosen to bring six trial glasses near their measured densities. So fast a quench leaves more disorder than a real glass has, and the composition may really crystallise or unmix.", "cell": "Number 3 of 6. One cell's values scatter about the glass's.", "atoms_in_the_cell": {"Ge": 29, "Se": 36, "Si": 35}, "structure": {"method": "A learned potential's quench, last relaxed in r²SCAN+rVV10 by our DFT code.", "cubic_cell_side_angstrom": 13.547, "positions_angstrom": {"Ge": [[10.56, 7.03, 5.05], [7.73, 6.34, 11.8], [3.9, 11.97, 3.76], [1.72, 2.17, 2.75], [6.38, 9.4, 0.01], [7.13, 4.07, 10.99], [5.94, 4.28, 7.4], [13.45, 7.8, 6.67], [12.22, 4.13, 2.96], [4.47, 12.51, 7.67], [6.66, 11.07, 11.65], [1.28, 8.67, 9.61], [2.41, 6.53, 9.81], [7.1, 0.71, 8.83], [0.49, 6.48, 4.55], [7.27, 4.52, 3.42], [4.61, 0.7, 9.57], [8.51, 12.51, 10.05], [4.46, 10.14, 8.3], [6.01, 7.49, 10.44], [0.86, 12.54, 8.84], [7.63, 3.13, 8.76], [2.13, 9.4, 7.47], [7.15, 6.88, 2.76], [9.57, 12.74, 4.85], [6.47, 13.4, 6.6], [9.06, 9.8, 2.43], [2.48, 9.96, 11.3], [11.83, 2.59, 13.3]], "Se": [[12.14, 6.74, 2.95], [9.93, 3.56, 8.29], [11.38, 1.67, 11.14], [2.62, 11.91, 1.71], [12.69, 10.93, 3.34], [9.96, 6.45, 10.97], [11.41, 9.2, 6.35], [0.34, 13.29, 13.12], [0.95, 9.45, 13.14], [10.54, 11.75, 12.74], [9.31, 3.43, 4.26], [13.25, 0.95, 3.1], [1.6, 3.09, 11.57], [8.49, 6.93, 7.45], [3.77, 4.43, 4.31], [2.45, 12.32, 10.65], [1.12, 4.31, 1.71], [6.5, 3.66, 1.3], [8.72, 10.85, 8.27], [1.73, 9.14, 3.48], [13.29, 6.01, 12.43], [11.49, 13.07, 6.23], [5.47, 12.9, 12.77], [2.84, 5.85, 7.52], [0.02, 4.07, 5.32], [12.5, 8.23, 9.95], [12.3, 11.93, 9.78], [3.97, 2.65, 8.02], [3.64, 1.61, 1.52], [0.81, 1.31, 8.15], [9.86, 8.49, 0.57], [10.17, 4.16, 0.49], [4.75, 3.88, 11.11], [13.03, 4.42, 8.89], [7.87, 2.04, 11.98], [3.72, 6.36, 13.46]], "Si": [[6.99, 9.59, 5.37], [9.98, 5.8, 8.78], [7.8, 7.5, 0.44], [4.31, 8.43, 0.75], [12.54, 11.15, 5.61], [12.21, 6.55, 8.36], [12.38, 0.67, 1.03], [1.09, 11.38, 6.71], [2.87, 12.69, 5.89], [2.04, 3.02, 4.93], [6.3, 6.69, 8.15], [6.56, 12.98, 1.26], [5.06, 0.33, 2.89], [0.79, 5.03, 10.61], [4.9, 7.86, 2.92], [7.94, 11.57, 6.25], [10.52, 11.55, 2.98], [8.56, 0.67, 1.6], [6.28, 1.29, 4.68], [5.52, 8.52, 6.89], [0.22, 3.93, 13.15], [5.81, 3.58, 5.1], [3.37, 7.74, 6.3], [8.39, 2.7, 0.51], [2.51, 1.41, 6.59], [4.27, 6.12, 11.24], [12.09, 13.12, 11.7], [8.54, 8.26, 4.14], [10.45, 12.94, 1.14], [6.9, 10.75, 1.9], [2.87, 7.19, 4.08], [2.42, 9.69, 1.32], [4.93, 9.72, 10.6], [8.53, 1.24, 3.89], [5.48, 10.09, 3.66]]}}, "density": {"method": "The volume that VASP's r²SCAN+rVV10 gave after the learned potential's quench.", "known_error": "It was about 4% under the measured density in 32 chalcogenide glasses and films.", "g_per_cm3": 3.96}, "thermal_conductivity": {"method": "Calculated by the harmonic theory of Allen and Feldman, in r²SCAN+rVV10 without spin, by our plane-wave PAW DFT code. That relaxed the cell's atoms again at its volume, to 0.003 eV/Å, and found its force constants by perturbation theory, at 300 eV and Γ. They were interpolated to 4×4×4 wavevectors, with the long-ranged forces of the Born charges. A mode's diffusivity sums its couplings to the others by the heat flux, and we gave that sum's delta function a Gaussian's standard deviation of 0.59 meV, which is four spacings of the lower half of the modes. The modes have Bose–Einstein statistics, and the structure is frozen at every temperature. Anharmonicity, the long free paths of sound waves, any electrons' heat and a film's interfaces are left out.", "known_error": "It usually reads low, and it failed its check on changes. For about 35 chalcogenide glasses and films at room temperature, it gave a median of about 0.75 of the measured value, and 0.6 to 1.15 for eight in ten. Most bulk selenides read about 0.7, as did Ge₂Sb₂Te₅, the best-measured film, while one laboratory's films and two Te-rich glasses mostly read high. It followed the changes among bulk Ge–Ga–Se glasses, but among like tellurides it did worse than assuming none. Other temperatures are unchecked, and many such glasses soften or crystallise below 600 K.", "at_300_k_w_per_m_k": 0.24, "along_x_y_and_z_at_300_k_w_per_m_k": [0.232, 0.247, 0.24], "by_temperature_w_per_m_k": {"100 K": 0.199, "150 K": 0.221, "200 K": 0.231, "250 K": 0.237, "300 K": 0.24, "400 K": 0.243, "500 K": 0.245, "600 K": 0.246}}, "dielectric_response": {"method": "Perturbation theory in r²SCAN+rVV10 by our DFT code, on one shifted k-point, with the ions' part from the harmonic modes at Γ. One soft mode can dominate that part in a cell.", "known_error": "These weren't checked against measurements, and defect levels in a quenched cell's gap can inflate them. In 99 chalcogenide cells the electronic constant was a median 6% above that of a method in VASP, and the static one 9%. In this cell, the program warned that the k-points may be too few for this response.", "electronic_dielectric_constant": 11.1, "static_dielectric_constant": 14.5, "mean_born_charges_e": {"Ge": 0.9, "Se": -1.64, "Si": 0.94}}, "run_times": ["r²SCAN+rVV10 relaxation, perturbation theory with a field and Allen–Feldman sums in our DFT code (100 atoms): 637 s on 16 vCPUs (AMD EPYC)."]}